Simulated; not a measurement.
{"formula": "TbHoO2(OH)2", "space_group": "Pm", "property": "refractive index and optical absorption", "method": {"name": "r²SCAN by independent particles, moved to HSE06's gap, without excitons, local fields, phonons or spin–orbit coupling", "program": "our DFT code", "known_error": "We have no test with 4f electrons held in the core, and in our tests on 54 other crystals with direct gaps over 1.2 eV, it missed the refractive index measured below the gap by 3% on average."}, "notes": ["The 4f electrons of Tb and Ho are held in the core, so every transition from or to them is missing, and the real crystal can absorb light below these onsets.", "The remaining notes are on the crystal's structure and ground state.", "Tb and Ho are calculated as trivalent, with their 4f electrons held in the core, so those moments and levels are left out. Their PAW files are pslibrary's, regenerated with an added f projector that was set by agreement with VASP.", "Tb's filled 4f level can really lie above the anions' bands, and narrow the gap greatly.", "The gap in r²SCAN is usually too narrow, unless a real 4f level lies inside it."], "structure": {"cell": {"a": 4.294, "b": 3.632, "c": 5.96, "beta": 109.03}, "sites": [["Tb", "1a", 0, 0, 0], ["Ho", "1b", 0.3339, 0.5, 0.6213], ["O", "1a", 0.4197, 0, 0.3753], ["O", "1a", 0.4309, 0, 0.8574], ["O", "1b", 0.8991, 0.5, 0.757], ["O", "1b", 0.9184, 0.5, 0.2518], ["H", "1a", 0.6517, 0, 0.3969], ["H", "1b", 0.6898, 0.5, 0.2403]], "relaxed_in": "r²SCAN", "starting_structure": "a calculated one from the Open Quantum Materials Database"}, "values": {"refractive_index_at_long_wavelengths": 1.84, "electronic_permittivity": 3.37, "refractive_index_at_589_nm": 1.86, "refractive_index_at_589_nm_by_polarisation": {"perpendicular to the ab plane": 1.83, "along b": 1.88, "along a": 1.88}, "birefringence_at_long_wavelengths": 0.05, "birefringence_at_589_nm": 0.051, "abbe_number": 52, "onset_of_direct_absorption_at_1_per_μm_eV": 6.17, "onset_above_band_gap_eV": 0.53, "onset_of_direct_absorption_at_10_per_μm_eV": 6.56, "direct_absorption_at_589_nm_per_μm": 0, "efficiency_of_an_ideal_solar_cell_0.5_μm_thick_by_direct_absorption_percent": 0.0}, "ground_state": {"method": "r²SCAN", "program": "our DFT code", "energy_above_hull_meV_per_atom": 1, "magnetic_order_without_4f_moments": "none"}, "notes_on_the_results": {"notes": ["Every transition is moved up by 1.00 eV, which makes the least direct gap 5.71 eV, as in HSE06. The band gap in HSE06 is 5.64 eV, and without phonons nothing is absorbed between the two.", "The transition across r²SCAN's least direct gap, at Γ, is weak: its Kane energy 2|p|²/m is 0.72 eV, as a mean over polarisations. The first transition at that point whose mean Kane energy is 1 eV or more lies 0.48 eV higher.", "Direct absorption that is under 1 per μm, but can still matter in a thick piece, begins at the least direct gap of 5.71 eV.", "Some polarisation reaches 1 per μm at 5.75 eV, and at 6.45 eV all of them do, a spread of 0.69 eV. The first polarisation lies along a and the last nearly perpendicular to the ab plane, 85° apart.", "Up to 13 eV, the mean ε₂, smoothed by 0.1 eV, has peaks of 4.7 at 9.7 eV and 5.9 at 12.0 eV.", "The onsets share the error of HSE06's gap. In our tests on crystals other than halides to which it gave 4 to 6 eV, HSE06 missed 14 measured band gaps by 0.4 eV on average, nearly always too narrow, and 28 edges of absorption by as much, either way."]}, "run_times": {"this_property": ["Our DFT code, HSE06 single point with band energies (8 atoms, 75 k-points, bands at 3 k-points): 28 s on 16 vCPUs (Intel Xeon).", "Our DFT code, r²SCAN single point with independent-particle optics (8 atoms, 200 k-points, 100-point k-mesh for the optics, 56 bands, k·p interpolation between the k-points): 39 s on 4 vCPUs (Intel Xeon).", "Our DFT code, r²SCAN single point with independent-particle optics (8 atoms, 200 k-points, 1 k-point for the optics, 25 empty bands): 22 s on 4 vCPUs (Intel Xeon).", "Together these used 12 vCPU-minutes."]}}